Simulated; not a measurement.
{"material": "LuAu2", "space_group": "I4/mmm (139)", "method": "Plane-wave PAW DFT in our DFT code, on a perfect, fully ordered crystal, which may really be disordered, or stable only at another pressure or temperature. The main method, r²SCAN, relaxed it at 0 K within its space group, and searched its primitive cell for a lower electronic or magnetic state. Its Fermi surface is in r²SCAN, PBEsol, LAK (the meta-GGA of Lebeda, Aschebrock and Kümmel), HSE06 and r²SCAN with spin–orbit coupling, all from that structure and any moments, with no further search. Spin–orbit coupling is left out unless it's named. The interpolated bands were cut into sheets at a row of energies, for a thermal mean at 295 K, and Chambers's formula was summed over the electrons' semiclassical orbits on them, without magnetic breakdown. Except in any section on phonons, the scattering isn't calculated. Every state is assumed to have either the same mean free path λ or the same relaxation time, whose size then cancels from the weak-field Hall coefficient.", "definitions": "The Hall tensor R is that of E = (R B) × J, and is negative for electrons. Its mean is a third of its trace. The Hall density is 1/|eR|, from that mean, and counts the carriers only for a single round pocket. ρλ is the resistivity times an equal path, and its mean is that of the mean conductivity. The Hall mobility is the size of the mean R over the mean resistivity, so in an anisotropic metal it mixes directions. It's left out where the anisotropy is extreme, or puts it above the mobility for every choice of axes. The ballistic conductance is per area of the named plane. x lies along a, y in the plane of a and b, and z at right angles to both.", "tests": "Our tests, as shares of a Hall tensor's largest component (or of 0.5e-10 m³/C, if that is more), for assumed scattering: in the main method, finer meshes and sheets moved about 4,000 metals' tensors at 0 K by a median 0.3%, about one in 100 by over 10%, and the worst by 56%. Our own sum over the triangles stands in for the orbits where the usual sheets failed, where ρλ differs over tenfold between directions, or where the tensors at 0 and 295 K lie very far apart. In PBEsol, VASP with BoltzTraP2 repeated 131 cells of up to 8 atoms within a median 2.5% for equal paths and 5% for equal times, though a tenth were over about 20% off, and the worst 73%. The finer settings moved the mean transverse magnetoresistance at 100 T nm by a median 0.3% of itself and up to 20%, where it's over 0.001%. HSE06's k-mesh is twice as coarse as the others', and neither it nor the phonons' meshes were tested.", "lab_check": "Our Hall coefficients missed their lab check, which was fixed beforehand for equal paths. In 15 nonmagnetic compounds at room temperature, two of them silicides and none an aluminide, the main method's differed from the measured ones by a median 59%, with one sign wrong, and 5 of 14 elements' signs were wrong too. For equal times the compounds' differed by 57%, with no sign wrong. With the phonons' own scattering they differed by 39%, with no sign wrong, in the 14 that gave a value. Most of the measurements are of films or were read off figures, and three doubtful ones were left out. Other studies of three of our worst misses, which we looked for only afterwards, differ from those used by up to tenfold and lie nearer to ours, so these figures may overstate our errors up to twofold.", "series": ["The Au–Lu system: Hall coefficients", "Crystals in I4/mmm with 2 Au and 1 X in the primitive cell: Hall coefficients"], "with_the_phonons'_scattering": {"method": "The linearised Boltzmann equation was solved at 295 K, at each functional's own 0 K lattice and without spin–orbit coupling, with harmonic phonons and their couplings from density-functional perturbation theory. It leaves out thermal expansion, anharmonicity, defects and all other scattering. The mean free path is ρλ over the resistivity, averaged over three axes.", "by_method": {"r²SCAN": {"Hall_coefficient_1e-10_m3_C": {"field along a": -1.87, "field along c": 2.26, "mean": -0.491}, "resistivity_uohm_cm": {"along a": 8.76, "along c": 7.07, "mean": 8.11}, "mean_free_path_nm": 19.0, "Hall_mobility_cm2_V_s": 6.1, "cell_lengths_A": [3.65, 3.65, 8.907]}, "PBEsol": {"Hall_coefficient_1e-10_m3_C": {"field along a": -1.91, "field along c": 2.15, "mean": -0.558}, "resistivity_uohm_cm": {"along a": 8.19, "along c": 7.09, "mean": 7.79}, "mean_free_path_nm": 19.5, "Hall_mobility_cm2_V_s": 7.2, "cell_lengths_A": [3.615, 3.615, 8.847]}, "RPBE": {"Hall_coefficient_1e-10_m3_C": {"field along a": -2.38, "field along c": 2.03, "mean": -0.906}, "resistivity_uohm_cm": {"along a": 9.53, "along c": 7.39, "mean": 8.69}, "mean_free_path_nm": 18.0, "Hall_mobility_cm2_V_s": 10.0, "cell_lengths_A": [3.724, 3.724, 9.07]}}, "the_resistivity's_lab_check": "This method missed its lab check. At room temperature the main method differed from the measured phonon-limited resistivities of 10 compounds by a factor of 1.6 on average (7 too low). Studies of one compound can differ by 70%. It differed from 16 less certain values, most of which include defects' resistance, by a factor of 1.9 on average (15 too low)."}, "Hall_coefficient_at_295_K_for_assumed_scattering_1e-10_m3_C": {"r²SCAN": {"equal_mean_free_paths": {"field along a": -1.91, "field along c": 3.26, "mean": -0.188}, "equal_relaxation_times": {"field along a": -3.67, "field along c": 1.02, "mean": -2.1}}, "PBEsol": {"equal_mean_free_paths": {"field along a": -2.32, "field along c": 3.21, "mean": -0.477}, "equal_relaxation_times": {"field along a": -3.6, "field along c": 0.992, "mean": -2.07}}, "LAK": {"equal_mean_free_paths": {"field along a": -1.81, "field along c": 3.25, "mean": -0.126}, "equal_relaxation_times": {"field along a": -3.54, "field along c": 0.941, "mean": -2.04}}, "HSE06": {"equal_mean_free_paths": {"field along a": -1.85, "field along c": 3.35, "mean": -0.118}, "equal_relaxation_times": {"field along a": -3.76, "field along c": 1.09, "mean": -2.15}}, "r²SCAN with spin–orbit coupling": {"equal_mean_free_paths": {"field along a": -1.78, "field along c": 3.29, "mean": -0.092}, "equal_relaxation_times": {"field along a": -3.26, "field along c": 1.23, "mean": -1.77}}}, "its_mean_for_equal_paths": {"sign": "All 5 methods with a value have it negative, though they share that assumption.", "range_across_methods_1e-10_m3_C": 0.385, "as_percent_of_their_mean_size": 190.0}, "from_that_mean": {"PBEsol": {"sign": "as of electrons", "Hall_density_1e22_per_cm3": 13.1, "Hall_density_per_atom": 2.59, "Hall_mobility_for_each_nm_of_path_cm2_V_s": 0.31}}, "by_band_in_r²SCAN_for_equal_paths": {"about": "The bands near the Fermi level, upwards in energy, but for those with next to no part. Two that a screw axis sticks together on a face of the zone count as one.", "bands": [{"percent_of_the_conductivity": 100.0, "part_of_the_mean_Hall_coefficient_1e-10_m3_C": -0.192}]}, "magnetoresistance": {"about": "The rise of the resistivity in a field, in % and to no finer than 0.001, for equal paths. It depends only on the field times the path. A mean is over fields and currents along x, y and z. These values have no lab check.", "transverse_mean": {"r²SCAN": {"100 T nm": 0.53, "1000 T nm": 19.0}, "PBEsol": {"100 T nm": 0.59, "1000 T nm": 20.0}, "LAK": {"100 T nm": 0.48, "1000 T nm": 19.0}, "HSE06": {"100 T nm": 0.51, "1000 T nm": 19.0}, "r²SCAN with spin–orbit coupling": {"100 T nm": 0.49, "1000 T nm": 19.0}}, "longitudinal_mean": {"r²SCAN": {"100 T nm": 0.26, "1000 T nm": 11.0}, "PBEsol": {"100 T nm": 0.27, "1000 T nm": 11.0}, "LAK": {"100 T nm": 0.24, "1000 T nm": 10.0}, "HSE06": {"100 T nm": 0.24, "1000 T nm": 10.0}, "r²SCAN with spin–orbit coupling": {"100 T nm": 0.26, "1000 T nm": 11.0}}, "in_r²SCAN_at_100_T_nm": {"field along x": {"current along x": 0.28, "current along y": 0.41, "current along z": 0.84}, "field along y": {"current along x": 0.41, "current along y": 0.28, "current along z": 0.84}, "field along z": {"current along x": 0.34, "current along y": 0.34, "current along z": 0.2}}}, "Fermi_surface": {"r²SCAN": {"rho_lambda_1e-16_ohm_m2": {"along a": 16.4, "along c": 13.9, "mean": 15.5}, "mean_speed_1e5_m_s": 8.64, "ballistic_conductance_1e15_S_m2": {"(001)": 0.491, "(100)": 0.449, "(110)": 0.478, "(101)": 0.474, "(111)": 0.478}}, "PBEsol": {"rho_lambda_1e-16_ohm_m2": {"along a": 16.1, "along c": 14.1, "mean": 15.4}, "mean_speed_1e5_m_s": 8.33, "ballistic_conductance_1e15_S_m2": {"(001)": 0.489, "(100)": 0.457, "(110)": 0.485, "(101)": 0.479, "(111)": 0.484}}, "LAK": {"rho_lambda_1e-16_ohm_m2": {"along a": 16.6, "along c": 13.2, "mean": 15.3}, "mean_speed_1e5_m_s": 8.82, "ballistic_conductance_1e15_S_m2": {"(001)": 0.511, "(100)": 0.447, "(110)": 0.476, "(101)": 0.477, "(111)": 0.478}}, "HSE06": {"rho_lambda_1e-16_ohm_m2": {"along a": 16.6, "along c": 15.0, "mean": 16.0}, "mean_speed_1e5_m_s": 9.7, "ballistic_conductance_1e15_S_m2": {"(001)": 0.461, "(100)": 0.438, "(110)": 0.472, "(101)": 0.46, "(111)": 0.469}}, "r²SCAN with spin–orbit coupling": {"rho_lambda_1e-16_ohm_m2": {"along a": 16.3, "along c": 15.0, "mean": 15.8}, "mean_speed_1e5_m_s": 8.29, "ballistic_conductance_1e15_S_m2": {"(001)": 0.462, "(100)": 0.446, "(110)": 0.477, "(101)": 0.467, "(111)": 0.475}}}, "at_0_K": {"Hall_coefficient_1e-10_m3_C": {"r²SCAN": {"equal_mean_free_paths": {"field along a": -1.7, "field along c": 3.23, "mean": -0.054}, "equal_relaxation_times": {"field along a": -3.6, "field along c": 1.02, "mean": -2.06}}}, "largest_change_of_a_component_with_finer_meshes_and_sheets_in_r²SCAN": {"equal_mean_free_paths": {"1e-10_m3_C": 0.0, "percent_of_the_largest_component": 0.0}, "equal_relaxation_times": {"1e-10_m3_C": 0.003, "percent_of_the_largest_component": 0.1}}}, "copper_calculated_likewise": {"Hall_coefficient_at_295_K_1e-10_m3_C": {"with_the_phonons'_scattering": {"r²SCAN": -0.399, "PBEsol": -0.389, "RPBE": -0.477}, "equal_mean_free_paths": {"r²SCAN": -0.357, "PBEsol": -0.358, "LAK": -0.35, "HSE06": -0.375}, "equal_relaxation_times": {"r²SCAN": -0.452, "PBEsol": -0.453, "LAK": -0.444, "HSE06": -0.472}}, "transverse_magnetoresistance_at_100_T_nm_percent": {"r²SCAN": 0.027, "PBEsol": 0.027, "LAK": 0.027, "HSE06": 0.028}}, "structure_in_r²SCAN": {"conventional_cell": {"lengths_A": [3.6503, 3.6503, 8.9073], "angles_deg": [90.0, 90.0, 90.0]}, "primitive_vectors_A": [[-1.8251, 1.8251, 4.4536], [1.8251, -1.8251, 4.4536], [1.8251, 1.8251, -4.4536]], "fractional_sites": [["Lu", 0.0, 0.0, 0.0], ["Au", 0.3356, 0.3356, 0.0], ["Au", 0.6644, 0.6644, 0.0]]}, "run_times": ["r²SCAN relaxation of the crystal, with a search for lower electronic states, in our DFT code (3 atoms): 158 s on 32 vCPUs (AMD EPYC).", "r²SCAN Fermi sheets at 295 K, with their orbits in a magnetic field, in our DFT code (3 atoms): 79 s on 16 vCPUs (Intel Xeon).", "r²SCAN Fermi sheets at 0 K, with their orbits in a magnetic field, in our DFT code, 2 runs (3 atoms): 16 to 40 s each on 16 vCPUs (AMD EPYC).", "PBEsol Fermi sheets at 295 K, with their orbits in a magnetic field, in our DFT code (3 atoms): 65 s on 16 vCPUs (Intel Xeon).", "LAK Fermi sheets at 295 K, with their orbits in a magnetic field, in our DFT code (3 atoms): 63 s on 16 vCPUs (Intel Xeon).", "HSE06 Fermi sheets at 295 K, with their orbits in a magnetic field, in our DFT code (3 atoms): 144 s on 16 vCPUs (AMD EPYC 9755).", "r²SCAN with spin–orbit coupling Fermi sheets at 295 K, with their orbits in a magnetic field, in our DFT code (3 atoms): 126 s on 16 vCPUs (AMD EPYC 9755).", "r²SCAN phonons and their Hall coefficient, in our DFT code (3 atoms): 1,846 s on 32 vCPUs (Intel Xeon).", "PBEsol relaxation of the crystal, with a search for lower electronic states, in our DFT code (3 atoms): 232 s on 32 vCPUs (AMD EPYC 9755).", "PBEsol phonons and their Hall coefficient, in our DFT code (3 atoms): 935 s on 32 vCPUs (Intel Xeon).", "RPBE relaxation of the crystal, with a search for lower electronic states, in our DFT code (3 atoms): 103 s on 32 vCPUs (AMD EPYC).", "RPBE phonons and their Hall coefficient, in our DFT code (3 atoms): 468 s on 32 vCPUs (AMD EPYC)."]}